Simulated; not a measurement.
{"formula": "La2YFeBi", "space_group": "P4/mmm", "property": "Mössbauer parameters", "of": {"nucleus": "57Fe"}, "method": {"name": "r²SCAN+rVV10", "program": "dft", "known_error": "In our tests its isomer shifts missed 37 measured ones by 0.07 mm/s on average, and its splittings were typically a quarter off, but far more in FeSi, FeP and FeSe and where d orbitals are nearly degenerate."}, "notes": ["The parameters are for atoms at rest. Velocities are for the γ ray of 14.41 keV. The splitting has the sign of eQVzz, for the excited level's tabulated quadrupole moment Q of +160 mb (Stone, IAEA, INDC(NDS)-0833, 2021).", "The isomer shift is against α-iron, at room temperature, from the density at the nucleus by a straight line that is fitted to the measured shifts of 37 sites.", "Spin–orbit coupling is left out, which can move the gradients at and beside Bi. In our tests it moved some heavy elements' by next to nothing, and Bi's in Bi₂Se₃ by over half.", "The remaining notes are on the crystal's structure and ground state.", "r²SCAN puts the magnetic metals Cr, Fe and Co too low in energy beside many of their compounds, so one that has been made can seem unstable, most of all where that element is among its competing phases."], "structure": {"cell": {"a": 5.001, "c": 5.532}, "sites": [["La", "2e", 0, 0.5, 0.5], ["Y", "1a", 0, 0, 0], ["Fe", "1b", 0, 0, 0.5], ["Bi", "1c", 0.5, 0.5, 0]], "relaxed_in": "r²SCAN+rVV10", "starting_structure": "a calculated one from the Alexandria database"}, "values": {"sites": {"Fe": {"isomer_shift_mm_per_s": -0.36, "quadrupole_splitting_mm_per_s": -1.61, "Vzz_1e21_V_per_m2": -9.66, "asymmetry": 0, "Vzz_axis": "along c (towards a neighbouring Y)"}}}, "ground_state": {"method": "r²SCAN+rVV10", "program": "dft", "energy_above_hull_meV_per_atom": 189, "magnetic_order": "none"}, "notes_on_the_results": {"notes": ["By Löwdin's projections, Fe's d orbitals hold 7.10 electrons, and dxy + dx²−y² − (dxz + dyz)/2 − dz² is −0.08, with z along the axis of Vzz. These counts move charge from anions to cations, so they compare only between sites with like neighbours, and to about 0.03 electron. A positive imbalance makes Vzz more positive, but uneven p orbitals, which aren't counted, often outweigh it."]}, "run_times": {"this_property": ["r²SCAN+rVV10 single point with electric field gradients (5 atoms, 2,816 k-points): 11 s on 16 vCPUs (AMD EPYC).", "r²SCAN+rVV10 single point with electric field gradients (5 atoms, 1,296 k-points): 36 s on 4 vCPUs (Intel Xeon).", "r²SCAN+rVV10 single point (5 atoms, 588 k-points): 38 s on 4 vCPUs (Intel Xeon).", "Together these used 7.9 vCPU-minutes."]}}